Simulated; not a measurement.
{"formula": "TiNiZn2", "space_group": "I4/mmm", "property": "optical response and colour of a metal", "method": {"name": "r²SCAN", "program": "dft", "known_error": "In our tests on 21 metals, its reflectance near 633 nm missed the measured one by 4 percentage points in the median, but by 19 to 28 in copper, TiN and AuAl₂, and in an earlier test by 38 in VN."}, "notes": ["The spectrum is that of independent particles, without local fields or spin–orbit coupling. The free electrons' damping isn't calculated, but taken as 0.1 eV. The transitions between bands are smeared by 0.1 eV, and their lifetimes, which would smooth peaks and dips, are left out.", "A reflectance is a flat surface's at normal incidence, and the colour is that of its mirror reflection in daylight. They and ε are means over polarisations. The film is free-standing and has that mean ε, and the sunlight is AM1.5G. The sphere is far smaller than the wavelength, and a value for a range is a mean over photon energy.", "The lowest plasmon is taken as the first energy at which ε₁ rises through zero with an ε₂ under 2, or under 5 if that zero is sharp. The strongest peak of energy loss can lie far higher. Over 8 eV ε₁ often grazes zero, so the plasmon can be many eV wide, and another zero could have counted. Its energy hasn't been tested against measurement."], "caution": "The crystal's structure or ground state is in some doubt; see the notes after the results.", "structure": {"cell": {"a": 4.25, "c": 11.876}, "sites": [["Ti", "4e", 0, 0, 0.14], ["Ni", "4d", 0, 0.5, 0.25], ["Zn", "4c", 0, 0.5, 0], ["Zn", "4e", 0, 0, 0.3687]], "relaxed_in": "r²SCAN", "starting_structure": "a calculated one from the Alexandria database"}, "values": {"unscreened_plasma_energy_of_free_electrons_eV": 3.71, "least_unscreened_plasma_energy_over_polarisations_eV": 3.26, "polarisation_of_plasmon_and_onset": "across c", "lowest_plasmon_eV": 14.6, "interband_onset_eV": null, "reflectance_percent": {"450 nm": 47, "550 nm": 49, "633 nm": 52, "650 nm": 52}, "permittivity_at_633_nm": {"ε1": 2.2, "ε2": 20}, "interband_ε2": {"0.5 eV": 68, "0.75 eV": 33, "1 eV": 31, "1.25 eV": 29, "1.5 eV": 24, "2 eV": 19, "3 eV": 16, "5 eV": 9.5}, "colour_CIELAB": {"L*": 76, "a*": 1, "b*": 3, "C*": 3}, "sunlight_absorbed_by_an_opaque_piece_percent": 45, "daylight_through_a_10_nm_film_percent": 25, "width_of_hyperbolic_range_eV": 0.0, "absorption_of_a_small_sphere_in_water_um2_per_um3": {"400 to 700 nm": 14, "700 to 1350 nm": 5.6}, "mean_interband_ε2_from_800_to_2500_nm": 34}, "ground_state": {"method": "r²SCAN", "program": "dft", "energy_above_hull_meV_per_atom": 29, "magnetic_order": "none"}, "notes_on_the_results": {"notes": ["The free electrons' plasma energy is 3.71 eV (3.9 across c and 3.3 along c). The plasmon is given for light polarised across c, where the crystal conducts best. That polarisation's ε₁ first rises through zero at 1.36 eV, but with an ε₂ of 21 that is too damped to count as a plasmon. The lowest zero that is sharp, or has little loss, is the plasmon at 14.60 eV.", "For light polarised across c, the ε₂ of the transitions between bands is already over 1 at 0.3 eV, the lowest energy that is looked at, so no onset is given. A clear window, in which it stays under 1 just above the plasmon, is looked for only where the plasmon lies under 5 eV.", "At 633 nm, by axis, ε is 5.8 + 19i across c and −4.9 + 21i along c. Depending on the polarisation, it reflects 49% across c and 59% along c, a contrast of 10 points.", "The absorption of a small sphere of it in water has no strong, clear peak between 0.5 and 5 eV, but rises to 55 μm² per μm³ by 5 eV. The sphere's plasmon needs ε₁ near −3.5 and a small ε₂.", "From 1.36 eV to 2.29 eV, ε₁ is negative for one polarisation and positive for another, and that is the widest of several such stretches. But to count as hyperbolic it has to be larger in size than ε₂ in both, and no such range is 0.05 eV wide. Within that stretch it comes nearest at 1.96 eV, where ε is 5.8 + 19i across c and −4.9 + 21i along c.", "The remaining notes are on the crystal's structure and ground state.", "Another structure of this formula, one from OQMD in space group F-43m, lies 8 meV per atom below the crystal."]}, "run_times": {"this_property": ["r²SCAN single point with independent-particle optics (8 atoms, 576 k-points, 110 bands, k·p interpolation between the k-points): 84 s on 4 vCPUs (AMD EPYC)."]}}